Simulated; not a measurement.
{"formula": "Ta3WMo", "space_group": "C2/m", "property": "plasma frequency and Fermi velocity", "method": {"name": "r²SCAN", "program": "The DFT code and BoltzTraP2 26.3.1", "known_error": "In our tests on 28 metals, its plasma frequencies missed the measured ones by 13% in the median and were mostly too high, most of all in the magnets Fe and FeSn, at 1.7 and 2.6 times the measured."}, "notes": ["BoltzTraP2 interpolated the bands from 15869 irreducible k-points. The sums over the Fermi surface are at 300 K, without spin–orbit coupling. The plasma frequency is Drude's, unscreened. All electrons are taken to have one mean free path λ, which isn't calculated. Correlations that make electrons heavier are left out."], "structure": {"cell": {"a": 13.313, "b": 4.563, "c": 5.648, "beta": 97.82}, "sites": [["Ta", "4i", 0.0063, 0, 0.2514], ["Ta", "4i", 0.2017, 0, 0.6501], ["Ta", "4i", 0.3948, 0, 0.0451], ["W", "4i", 0.4037, 0, 0.5459], ["Mo", "4i", 0.1993, 0, 0.1515]], "relaxed_in": "r²SCAN", "starting_structure": "a calculated one from the Alexandria database"}, "values": {"plasma_frequency_eV": 5.93, "rms_fermi_velocity_1e5_m_per_s": 5.52, "resistivity_times_mean_free_path_1e-16_ohm_m2": 8.46, "lowest_plasma_frequency_eV": 5.54, "highest_plasma_frequency_eV": 6.32, "resistivity_times_mean_free_path_along_best_axis_1e-16_ohm_m2": 7.6, "resistivity_times_mean_free_path_along_worst_axis_1e-16_ohm_m2": 9.46}, "ground_state": {"method": "r²SCAN", "program": "dft", "energy_above_hull_meV_per_atom": 0, "magnetic_order": "none"}, "notes_on_the_results": {"notes": ["The plasma frequency is 6.32 eV at 14° from c, 5.89 along b and 5.54 at 14° from the normal to the bc plane, with a root mean square of 5.93. On their own k-mesh, these sums have 0.75 states per eV and atom at the Fermi level.", "The resistivity times λ is 7.60 × 10⁻¹⁶ Ω m² at 18° from c, 8.53 along b and 9.46 at 18° from the normal to the bc plane, with a harmonic mean of 8.46."]}, "run_times": {"this_property": ["r²SCAN single point with band energies, 28 runs (10 atoms, 270 k-points): from 9 s (bands at 119 k-points) to 44 s (bands at 1,257 k-points) on 16 vCPUs (AMD EPYC), summing to 14 min.", "BoltzTraP2, band interpolation and Boltzmann transport, 4 runs (10 atoms): from 6 s (8 bands, 119 irreducible k-points) to 44 s (9 bands, 2,482 irreducible k-points) on 4 vCPUs (AMD EPYC), summing to 72 s.", "BoltzTraP2, band interpolation and Boltzmann transport, 2 runs (10 atoms, 9 bands): 2.4 min (7,547 irreducible k-points) and 13 min (15,869 irreducible k-points) on 32 vCPUs (Intel Xeon).", "Together these used 12 vCPU-hours."]}}